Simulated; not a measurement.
{"formula": "Mg2Si", "space_group": "Pnma", "property": "electron–phonon coupling and superconductivity", "method": {"name": "Harmonic phonons and their coupling to the electrons by linear response in r²SCAN, without spin–orbit coupling, and then the isotropic Eliashberg equations, with an assumed μ* of 0.13, the conventional value (arXiv:cond-mat/9604124), which we take at the phonons' root mean square energy", "program": "dft", "known_error": "In our tests on 39 superconductors it gave 0.3 to 5.5 times the measured transition temperature, and typically 1.3 times, on 20 its λ was typically 1.5 times the value inferred from experiment, and a few metals that hardly superconduct, or don't, got transitions of up to 12 K."}, "notes": ["The mesh of phonons stands for a supercell 12 Å wide. The electrons' smearing of 0.4 eV, with which the phonons were calculated, can hide a weak charge-density wave. For the sums over the Fermi surface, the phonons and their coupling were interpolated onto a much denser mesh.", "A transition temperature of zero means that none was found down to 0.1 K."], "caution": "Some of these results are doubtful; see the notes after them.", "values": {"electron_phonon_coupling_lambda": 0.23, "lambda_by_the_element_that_moves": {"Mg": 0.16, "Si": 0.08}, "three_lowest_branches_share_of_lambda_percent": 28, "most_strongly_coupled_share_of_the_zone_that_gives_half_of_lambda_percent": 22, "superconducting_temperature_K": 0.0, "superconducting_temperature_at_other_mu_star_K": {"0.10": 0, "0.16": 0}, "superconducting_temperature_anisotropic_K": 0.0, "sommerfeld_coefficient_with_phonon_enhancement_mJ_per_K2_per_mol_of_formula_units": 1.0, "states_of_both_spins_at_fermi_level_per_eV_per_atom": 0.12, "plasma_energy_eV": 2.2, "root_mean_square_fermi_speed_1e6_m_per_s": 0.56, "coupling_weighted_logarithmic_mean_phonon_energy_meV": 18, "coupling_weighted_root_mean_square_phonon_energy_meV": 23, "lambda_times_mean_square_phonon_energy_meV2": 130, "phonon_energy_below_which_half_of_lambda_lies_meV": 19, "highest_phonon_energy_meV": 44}, "structure": {"cell": {"a": 6.993, "b": 4.197, "c": 7.99}, "sites": [["Mg", "4c", 0.0318, 0.25, 0.166], ["Mg", "4c", 0.1402, 0.25, 0.5613], ["Si", "4c", 0.253, 0.25, 0.876]], "relaxed_in": "r²SCAN", "starting_structure": "a calculated one from the Open Quantum Materials Database"}, "ground_state": {"method": "r²SCAN", "program": "dft", "energy_above_hull_meV_per_atom": 89, "magnetic_order": "none"}, "notes_on_the_results": {"notes": ["With an eighth of the points on the mesh for the Fermi surface, λ comes out 3% lower. The full mesh's density of states is within 3% of the converged one. The phonons' own mesh wasn't refined. At q = (0, 0, 0.5), q = (0, 0.5, 0.5), q = (0.5, 0, 0.5) and q = (0.5, 0.5, 0.5) in the reciprocal axes of the cell that is given, where a distortion would double the primitive cell, the phonons are merely interpolated, so an instability there could be missed.", "The remaining notes are on the crystal's structure and ground state.", "The crystal lies 89 meV per atom above another structure of this formula, a measured one (COD 1537740) in space group Fm-3m."]}, "run_times": {"this_property": ["r²SCAN single point (12 atoms, 54 k-points): 9 s on 4 vCPUs (AMD EPYC).", "r²SCAN single point (12 atoms, 400 k-points): 12 s on 16 vCPUs (AMD EPYC).", "r²SCAN relaxation (12 atoms, 168 k-points, 2 steps): 8 s on 16 vCPUs (AMD EPYC).", "r²SCAN DFPT electron–phonon coupling with its ground state, Boltzmann resistivity and Eliashberg equations (12 atoms, 216 k-points, 8-point q-mesh, 4,096-point fine k- and q-mesh): 72 min on 60 vCPUs (Intel Xeon).", "Together these used 72 vCPU-hours."]}}